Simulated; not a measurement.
{"formula": "Y4Ag", "space_group": "I4/mmm", "property": "plasma frequency and Fermi velocity", "method": {"name": "r²SCAN", "program": "The DFT code and BoltzTraP2 26.3.1", "known_error": "In our tests on 28 metals, its plasma frequencies missed the measured ones by 13% in the median and were mostly too high, most of all in the magnets Fe and FeSn, at 1.7 and 2.6 times the measured."}, "notes": ["BoltzTraP2 interpolated the bands from 1662 irreducible k-points. The sums over the Fermi surface are at 300 K, without spin–orbit coupling, averaged over magnetic domains. The plasma frequency is Drude's, unscreened. All electrons are taken to have one mean free path λ, which isn't calculated. Correlations that make electrons heavier are left out.", "These are the figures of the magnetic order that is given, and can change much with that order."], "caution": "The crystal's structure or ground state is in some doubt; see the notes after the results.", "structure": {"cell": {"a": 3.618, "c": 22.68}, "sites": [["Y", "4e", 0, 0, 0.194], ["Y", "4e", 0, 0, 0.4195], ["Ag", "2a", 0, 0, 0]], "relaxed_in": "r²SCAN", "starting_structure": "a calculated one from the Alexandria database"}, "values": {"plasma_frequency_eV": 2.54, "rms_fermi_velocity_1e5_m_per_s": 2.69, "resistivity_times_mean_free_path_1e-16_ohm_m2": 22.5, "lowest_plasma_frequency_eV": 1.44, "highest_plasma_frequency_eV": 2.93, "resistivity_times_mean_free_path_along_best_axis_1e-16_ohm_m2": 17.1, "resistivity_times_mean_free_path_along_worst_axis_1e-16_ohm_m2": 61.4}, "ground_state": {"method": "r²SCAN", "program": "dft", "energy_above_hull_meV_per_atom": 42, "magnetic_order": "antiferromagnetic"}, "notes_on_the_results": {"notes": ["The plasma frequency is 2.93 eV in the ab plane and 1.44 along c, with a root mean square of 2.54. On their own k-mesh, these sums have 1.01 states per eV and atom at the Fermi level.", "The resistivity times λ is 17.1 × 10⁻¹⁶ Ω m² in the ab plane and 61.4 along c, with a harmonic mean of 22.5.", "The remaining notes are on the crystal's structure and ground state.", "DFT often gives a metal weak moments that the real one lacks, so this one's may not be real."]}, "run_times": {"this_property": ["r²SCAN single point with band energies, 8 runs (10 atoms, 400 k-points, spin-polarised): from 72 s (bands at 96 k-points) to 1.9 min (bands at 831 k-points) on 16 vCPUs (AMD EPYC), summing to 12 min.", "BoltzTraP2, band interpolation and Boltzmann transport, 4 runs (10 atoms, 18 bands): from 5 s (96 irreducible k-points) to 18 s (1,662 irreducible k-points) on 4 vCPUs (AMD EPYC), summing to 34 s.", "Together these used 3.3 vCPU-hours."]}}